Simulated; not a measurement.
{"formula": "FeZr3F15", "space_group": "R-3c", "property": "Bader charges", "method": {"name": "r²SCAN+U (U = 2.5 eV on Fe), with Bader's analysis of the density", "program": "our DFT code", "known_error": "In our tests on over 100 crystals, our DFT code's and VASP's mean charges of an element differed by 0.01 e in the median, and by about 0.3 e at most, in perchlorates, where our DFT code's match a calculation with all the electrons."}, "notes": ["A Bader charge is not an oxidation state: in a salt it's usually smaller, and in an alloy it also counts how the atoms share the space.", "Our own script averages the atoms' charges, and gives any maximum of the density on a bond between two like atoms of a non-metal or metalloid to those atoms.", "The remaining notes are on the crystal's structure and ground state.", "In our tests on five chlorides and bromides, the gap in r²SCAN with a U was up to 1.5 eV too narrow. We have tested no fluoride, whose gap may be several eV too narrow.", "r²SCAN+U can choose the wrong magnetic order, or give one to a crystal that really has none."], "caution": "The crystal's structure or ground state is in some doubt; see the notes after the results.", "values": {"mean_charges_e": {"Fe": 2.19, "Zr": 2.95, "F": -0.74}, "mean_basin_volumes_Å3": {"Fe": 7.4, "Zr": 9.2, "F": 12.8}}, "structure": {"cell": {"a": 11.95, "c": 11.059}, "sites": [["Fe", "6a", 0, 0, 0.25], ["Zr", "18e", 0.432, 0, 0.25], ["F", "18e", 0.7077, 0, 0.25], ["F", "36f", 0.0579, 0.4808, 0.6227], ["F", "36f", 0.0734, 0.155, 0.1486]], "relaxed_in": "r²SCAN+U (U = 2.5 eV on Fe)", "starting_structure": "a guess, made by putting other elements into another crystal's structure, and relaxing or resizing it with learned potentials"}, "ground_state": {"method": "r²SCAN+U", "program": "our DFT code", "energy_above_hull_meV_per_atom": 5, "magnetic_order": "ferromagnetic", "kind_of_order_is_decided_in_this_method": false}, "notes_on_the_results": {"notes": ["The remaining notes are on the crystal's structure and ground state.", "The magnetic order is undecided, since the lowest states are too close to rank with confidence."]}, "run_times": {"this_property": ["Our DFT code, r²SCAN+U single point with Bader charges (38 atoms, 100 k-points, spin-polarised): 62 s on 16 vCPUs (AMD EPYC)."]}}